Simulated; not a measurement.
{"formula": "AgInTeSe", "space_group": "Cc", "property": "point defect", "of": {"defect": "Sr on Ag's site"}, "method": {"name": "HSE06 supercell at one k-point, with the atoms held where r²SCAN+rVV10 left them after a search in PBEsol, and corrected for its size", "program": "VASP 6.6.1, with our DFT code for the band gap and the permittivities, and pydefect 0.10.1 for the correction"}, "notes": ["Charges from +1 to −1 were calculated, in a supercell of 48 atoms whose images lie 11.7 Å apart. There, at one mean-value k-point, away from Γ, VASP relaxed twelve defect structures with PBEsol, and then, with r²SCAN+rVV10, the best at each charge that the defect held. A relaxation stops, often at its first step in the second functional, once it is predicted to gain under 4 meV more in the first or 8 meV in the second, and that gain is counted. One that runs out of steps may have up to 50 meV left. The size correction (after Kumagai and Oba) uses a static permittivity of 10.3 to 11.2 by axis, from our DFT code's perturbation theory with r²SCAN. That functional gives this crystal a direct gap of only 0.48 eV, so the permittivity is a rough one, from a coarse k-mesh that avoids the points of high symmetry.", "Only the nearest neighbours are listed, so longer bonds may be left out.", "A shallow level's depth isn't the hybrid's own, since the model takes its mass and permittivity from the study in r²SCAN.", "The remaining notes are on the crystal's structure and ground state.", "r²SCAN+rVV10 puts Cu's and Ag's filled d levels too high, so such a compound's gap is typically 0.6 to 1.1 eV too narrow, and can close.", "With spin–orbit coupling a gap in r²SCAN+rVV10 is usually too narrow, so it needn't be nearer the real one than the gap without."], "caution": "Some of these results are doubtful; see the notes after them.", "structure": {"cell": {"a": 8.888, "b": 8.899, "c": 7.527, "beta": 125.23}, "sites": [["Ag", "4a", 0, 0.1396, 0], ["In", "4a", 0.0198, 0.383, 0.4984], ["Te", "4a", 0.135, 0.1214, 0.7482], ["Se", "4a", 0.1362, 0.3796, 0.2495]], "relaxed_in": "r²SCAN+rVV10", "starting_structure": "a calculated one from the Open Quantum Materials Database"}, "values": {"host_band_gap_eV": 0.92, "stable_charges": [1, 0], "transition_levels": [{"charges": "+1/0", "above_valence_band_eV": 0.91, "below_conduction_band_eV": 0.01, "kind": "shallow donor"}]}, "ground_state": {"method": "r²SCAN+rVV10", "program": "our DFT code", "energy_above_hull_meV_per_atom": 7, "magnetic_order": "none"}, "notes_on_the_results": {"notes": ["VASP then ran HSE06 on two of the defect's structures and on the perfect cell, with the atoms held. Those are the states that were stable in r²SCAN or might become so, and the hybrid hasn't tested any other charge. The valence-band top is the perfect cell's highest level, moved by r²SCAN's step from its k-point to the true top, and the gap of 0.9 eV is HSE06's by our DFT code. These values leave out spin–orbit coupling, which narrows the ground state's gap by 0.10 eV.", "As the Fermi level rises through the gap, the defect's charge goes from +1 to 0. (+1/0) is shallow: no deeper state of its electron was found, and a hydrogen-like model with a calculated band mass of 0.09 free-electron masses binds it by roughly 0.011 eV. No negative state was found to be stable in the gap.", "Counting from the valence-band top, the study from r²SCAN+rVV10's energies, in the same gap, has (+1/0) shallow, about 0.011 eV from the conduction-band bottom by a hydrogen-like model.", "At a charge of +1, it has 2 Se at 2.92 Å and 2 Te at 3.15 Å, where Ag had 2 Se at 2.64 Å and 2 Te at 2.78 Å, and lies 0.3 Å off the site.", "In HSE06 some of the charge is in a band at a charge of 0, so that state is left out.", "These further numbers aren't settled. A state at a charge of 0 isn't counted, since some of the charge is in a band. If it is counted, then by HSE06's own states, at +1 and 0, (+1/0) lies 0.79 eV inside the conduction band. The energy of so spread an electron depends on the cell. At its one k-point, the perfect crystal's lowest empty level lies 1.01 eV above the conduction-band bottom, and the electron gains up to 0.09 eV by exchange with itself."], "on_the_method": {"known_error": "Twenty donors' levels were 0.13 eV from measured ones on average, but the eight deeper than 0.1 eV were 0.3 off and the worst 1.2."}}, "run_times": {"this_property": ["Our DFT code, r²SCAN single point, 2 runs (8 atoms): 12 s (36 k-points) and 30 s (180 k-points) on 4 vCPUs (AMD EPYC).", "Our DFT code, r²SCAN single point with band energies (8 atoms, 100 k-points, bands at 146 k-points): 18 s on 16 vCPUs (AMD EPYC).", "Our DFT code, r²SCAN single point with band energies (8 atoms, 100 k-points, bands at 5 k-points): 19 s on 4 vCPUs (AMD EPYC).", "Our DFT code, HSE06 single point with band energies (8 atoms, 75 k-points, bands at 1 k-point): 2.7 min on 16 vCPUs (AMD EPYC).", "Our DFT code, HSE06 single point (8 atoms, 75 k-points): 2.3 min on 16 vCPUs (AMD EPYC).", "Our DFT code, r²SCAN single point with band energies (8 atoms, 75 k-points, bands at 4 k-points): 14 s on 4 vCPUs (AMD EPYC).", "Our DFT code, r²SCAN DFPT permittivity and Born charges with their ground state (8 atoms, 32 k-points): 2.3 min on 16 vCPUs (AMD EPYC).", "Our DFT code, r²SCAN DFPT Γ-point phonons with their ground state (8 atoms, 32 k-points): 12 min on 16 vCPUs (AMD EPYC).", "pydefect, finite-size charge corrections, 15 runs: 2 to 3 s each on 4 vCPUs (AMD EPYC), summing to 32 s.", "Its runs, timed or not, include those on the perfect crystal, and the semilocal search for the defect's structures."]}}